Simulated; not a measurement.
{"formula": "Li4BaZn3F12", "space_group": "R32", "property": "point defect", "of": {"defect": "F vacancy", "site_is_one_of": [["F", "9d", 0.594, 0, 0], ["F", "9d", 0.8368, 0, 0], ["F", "18f", 0.061, 0.229, 0.6803]]}, "method": {"name": "r²SCAN supercell at one k-point, searched from several starting structures in PBEsol, corrected for its size, and set against HSE06's band edges", "program": "VASP 6.6.1, with our DFT code for the band edges and the permittivity, and pydefect 0.10.1 for the correction", "known_error": "Seven anion vacancies' levels were 0.6 eV from measured ones on average; formation energies were 0.5 eV off for Schottky and Frenkel pairs, nearly all in halides, and a like calculation of neutral oxygen vacancies was 0.8 eV off."}, "notes": ["The remaining notes are on the crystal's structure and ground state.", "The gap of a halide in r²SCAN is typically 25 to 35% too narrow, by our tests."], "caution": "Some of these results are doubtful; see the notes after them.", "values": {"stable_charges": null, "transition_levels": null, "formation_energy_with_fermi_level_at_valence_band_top_eV": null, "formation_energy_with_fermi_level_in_mid_gap_eV": null}, "structure": {"cell": {"a": 10.975, "c": 7.398}, "sites": [["Li", "3a", 0, 0, 0], ["Li", "9d", 0.4316, 0, 0], ["Ba", "3b", 0, 0, 0.5], ["Zn", "9e", 0.5667, 0, 0.5], ["F", "9d", 0.594, 0, 0], ["F", "9d", 0.8368, 0, 0], ["F", "18f", 0.061, 0.229, 0.6803]], "relaxed_in": "r²SCAN", "starting_structure": "a calculated one from the Alexandria database"}, "ground_state": {"method": "r²SCAN", "program": "our DFT code", "energy_above_hull_meV_per_atom": 84, "magnetic_order": "none"}, "notes_on_the_results": {"notes": ["By its imaginary polar vibration the perfect crystal would distort at 0 K, and these numbers are for the undistorted form.", "Charges from +1 to −1 were calculated, in a supercell of 80 atoms whose images lie 11.0 Å apart. There, at one mean-value k-point, away from Γ, VASP relaxed six defect structures with PBEsol, and then, with r²SCAN, the best at each charge that the defect held. A relaxation stops, often at its first step in the second functional, once it is predicted to gain under 4 meV more in the first or 8 meV in the second, and that gain is counted. One that runs out of steps may have up to 50 meV left. The size correction (after Kumagai and Oba) uses a static permittivity taken as 22 to over 200 by axis. In our DFT code's perturbation theory with r²SCAN a polar vibration is imaginary, at 177i cm⁻¹, so the crystal has no static permittivity of its own, and that vibration is taken as real and very soft.", "In our DFT code's perturbation theory with r²SCAN a polar vibration at Γ is imaginary, at 177i cm⁻¹, so the crystal would distort, unless zero-point motion or heat holds it. The numbers below are for its undistorted form, and may include some of that distortion's gain. Any correction for the cell's size uses a stand-in for its permittivity. So they are printed only as calculated, and, whatever is said below, none counts as a value.", "The band edges are HSE06's, by our DFT code, 7.5 eV apart. Aligned by the mean electrostatic potential, HSE06's valence-band top lies 1.35 eV below r²SCAN's, and its conduction-band bottom 0.45 eV above r²SCAN's, whose gap is 5.70 eV with the supercell's settings. Unless it is said below, a deep level stays put while those edges move, so its depth changes by that edge's shift.", "The defect's levels aren't settled, since at a charge of +1 and −1 the whole cell rearranged. Started from the same rearrangement, the perfect supercell falls by 2.53 eV in PBEsol, so at the search's rough settings the crystal itself isn't stable.", "These further numbers aren't settled. States at a charge of +1 and −1 aren't counted, since the whole cell rearranged. If they are counted, then by r²SCAN's own states, at +1 and −1, (+1/−1) lies 1.60 eV below the conduction-band bottom. A rearranged cell's energy may include the 2.53 eV that the perfect supercell gains too. The formation energy in mid-gap is then −3.55 eV, under the conditions of growth that favour the defect most."]}, "run_times": {"this_property": ["Our DFT code, r²SCAN single point (20 atoms, 54 k-points): 9 s on 4 vCPUs (Intel Xeon).", "Our DFT code, HSE06 single point with band energies (20 atoms, 3×3×3 k-mesh, bands at 3 k-points): 41 s on 16 vCPUs (Intel Xeon).", "Our DFT code, r²SCAN single point with band energies (20 atoms, 80 k-points, bands at 4 k-points): 11 s on 4 vCPUs (Intel Xeon).", "Our DFT code, r²SCAN DFPT Γ-point phonons, permittivity and Born charges with their ground state (20 atoms, 54 k-points, further k-points of its own for the field's response): 56 s on 16 vCPUs (Intel Xeon).", "pydefect, finite-size charge corrections, 8 runs: 2 to 4 s each on 4 vCPUs, summing to 24 s.", "Its runs, timed or not, include those on the perfect crystal, and any on an element, but not those behind its hull of competing phases."]}}